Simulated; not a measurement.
{"formula": "MoPd3", "space_group": "Pmmn", "property": "plasma frequency and Fermi velocity", "method": {"name": "r²SCAN", "program": "The DFT code and BoltzTraP2 26.3.1", "known_error": "In our tests on 28 metals, its plasma frequencies missed the measured ones by 13% in the median and were mostly too high, most of all in the magnets Fe and FeSn, at 1.7 and 2.6 times the measured."}, "notes": ["BoltzTraP2 interpolated the bands from 728 irreducible k-points. The sums over the Fermi surface are at 300 K, without spin–orbit coupling. The plasma frequency is Drude's, unscreened. All electrons are taken to have one mean free path λ, which isn't calculated. Correlations that make electrons heavier are left out."], "caution": "The crystal's structure or ground state is in some doubt; see the notes after the results.", "structure": {"origin_choice": 2, "cell": {"a": 4.548, "b": 5.404, "c": 4.823}, "sites": [["Mo", "2a", 0.25, 0.25, 0.1582], ["Pd", "2b", 0.25, 0.75, 0.152], ["Pd", "4e", 0.25, 0.0002, 0.6621]], "relaxed_in": "r²SCAN", "starting_structure": "a calculated one from the Alexandria database"}, "values": {"plasma_frequency_eV": 4.34, "rms_fermi_velocity_1e5_m_per_s": 4.02, "resistivity_times_mean_free_path_1e-16_ohm_m2": 11.1, "lowest_plasma_frequency_eV": 2.73, "highest_plasma_frequency_eV": 6.31, "resistivity_times_mean_free_path_along_best_axis_1e-16_ohm_m2": 5.13, "resistivity_times_mean_free_path_along_worst_axis_1e-16_ohm_m2": 31.6}, "ground_state": {"method": "r²SCAN", "program": "dft", "energy_above_hull_meV_per_atom": 40, "magnetic_order": "none"}, "notes_on_the_results": {"notes": ["The plasma frequency is 6.31 eV along b, 3.05 along a and 2.73 along c, with a root mean square of 4.34. On their own k-mesh, these sums have 0.66 states per eV and atom at the Fermi level.", "The resistivity times λ is 5.13 × 10⁻¹⁶ Ω m² along b, 23.3 along a and 31.6 along c, with a harmonic mean of 11.1.", "The remaining notes are on the crystal's structure and ground state.", "Learned potentials relaxed some other structures of this formula and put them higher, and DFT didn't calculate them, so one may still be lower."]}, "run_times": {"this_property": ["r²SCAN single point with band energies (8 atoms, 360 k-points, bands at 112 k-points): 20 s on 4 vCPUs (Intel Xeon).", "r²SCAN single point with band energies, 4 runs (8 atoms, 360 k-points): from 9 s (bands at 300 k-points) to 23 s (bands at 320 k-points) on 16 vCPUs (Intel Xeon), summing to 65 s.", "BoltzTraP2, band interpolation and Boltzmann transport, 3 runs (8 atoms, 5 bands): from 4 s (112 irreducible k-points) to 5 s (728 irreducible k-points) on 4 vCPUs (Intel Xeon), summing to 13 s.", "Together these used 20 vCPU-minutes."]}}